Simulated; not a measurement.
{"formula": "ZnFeSnO4", "space_group": "Imma", "property": "phonon spectrum", "method": {"name": "harmonic phonons by finite displacements in r²SCAN+U", "program": "Our DFT code for the forces and phonopy 4.13 for the interpolation, with our own scripts for the force constants and sums", "known_error": "In our tests of r²SCAN, 11 of 136 crystals with a measured structure had an imaginary mode, and in 7 crystals whose lowest mode was at 20i to 73i cm⁻¹, VASP's lay within 9 cm⁻¹ of it."}, "notes": ["The force constants are from frozen waves at 5 distinct wavevectors, on a superlattice that is at least 11 Å across.", "The LO–TO splitting is from Born charges and ε∞ found by perturbation theory in our DFT code with PBEsol+U, on the crystal as relaxed in PBEsol+U, with a U of 3.5 eV on Fe, so the longitudinal modes and the highest frequency are less sure than the rest.", "The optical frequencies at Γ are without the shift of the longitudinal modes.", "The zone's boundary is listed only where a wave doubles the cell.", "The dispersion's lines are in the reciprocal axes of the conventional cell, and run from Γ up to the wave that doubles the primitive cell. A point with * is interpolated, which is least sure for the lowest branches, and can make a real mode imaginary. At ζ = 0 the longitudinal modes have their shift for that direction.", "A negative frequency is an imaginary one.", "Wavevectors q are in the reciprocal axes of the conventional cell.", "The values leave out spin–orbit coupling.", "The remaining notes are on the crystal's structure and ground state.", "In our tests on oxides, the gap in r²SCAN with a U missed measured ones by 0.5 eV on average, and was about as often too wide as too narrow.", "r²SCAN+U can choose the wrong magnetic order, or give one to a crystal that really has none."], "caution": "Some of these results are doubtful; see the notes after them.", "structure": {"cell": {"a": 5.964, "b": 6.271, "c": 8.805}, "sites": [["Zn", "4e", 0, 0.25, 0.6419], ["Fe", "4c", 0.25, 0.25, 0.25], ["Sn", "4a", 0, 0, 0], ["O", "8h", 0, 0.0118, 0.232], ["O", "8i", 0.2343, 0.25, 0.0005]], "relaxed_in": "r²SCAN+U (U = 2.5 eV on Fe)", "starting_structure": "a calculated one from the Alexandria database"}, "values": {"has_imaginary_modes": true, "most_imaginary_frequency_cm-1": -89, "most_imaginary_at": "q = (0, 0, 1)", "highest_frequency_cm-1": 645, "optical_frequencies_at_gamma_cm-1": [85, 114, 115, 118, 149, 154, 158, 167, 167, 169, 196, 207, 273, 274, 283, 293, 306, 321, 334, 341, 361, 371, 384, 390, 391, 427, 436, 459, 477, 487, 492, 494, 503, 536, 547, 566, 593, 624, 631], "highest_longitudinal_frequency_at_gamma_cm-1": 645, "frequencies_at_zone_boundary_cm-1": {"q = (0, 0, 1)": [-89, 88, 91, 108, 117, 142, 144, 152, 161, 169, 186, 188, 193, 193, 210, 231, 245, 265, 278, 280, 292, 368, 371, 376, 395, 410, 412, 443, 455, 458, 463, 490, 491, 495, 520, 531, 554, 569, 583, 603, 606, 626], "q = (0, 1/2, 1/2)": [-68, 84, 91, 100, 111, 125, 137, 149, 156, 178, 190, 200, 203, 204, 217, 226, 245, 258, 302, 310, 312, 339, 349, 365, 411, 411, 430, 430, 458, 462, 465, 480, 480, 487, 515, 520, 529, 552, 610, 613, 616, 630], "q = (1/2, 0, 1/2)": [32, 74, 108, 116, 118, 138, 140, 157, 160, 165, 175, 178, 198, 215, 234, 249, 266, 273, 274, 310, 313, 354, 355, 365, 378, 390, 399, 445, 452, 455, 476, 494, 495, 504, 510, 511, 559, 565, 570, 579, 623, 640], "q = (1/2, 1/2, 0)": [99, 99, 108, 108, 144, 144, 151, 151, 160, 160, 183, 183, 213, 213, 231, 231, 274, 274, 281, 281, 347, 347, 360, 360, 401, 401, 437, 437, 458, 458, 482, 482, 494, 494, 530, 530, 544, 544, 600, 600, 607, 607]}, "dispersion_cm-1": {"(ζ, 0, 0)": {"ζ = 0": [0, 0, 0, 85, 114, 115, 119, 149, 154, 167, 167, 169, 170, 196, 207, 274, 281, 283, 293, 306, 334, 341, 356, 371, 384, 389, 390, 391, 427, 436, 459, 477, 487, 494, 503, 536, 547, 566, 588, 593, 624, 631], "ζ = 1/2*": [33, 91, 116, 122, 128, 129, 136, 145, 152, 161, 174, 183, 191, 215, 244, 255, 259, 272, 278, 304, 311, 349, 370, 376, 378, 386, 400, 432, 446, 461, 465, 486, 498, 513, 513, 520, 551, 559, 580, 602, 607, 630], "ζ = 1": [-89, 88, 91, 108, 117, 142, 144, 152, 161, 169, 186, 188, 193, 193, 210, 231, 245, 265, 278, 280, 292, 368, 371, 376, 395, 410, 412, 443, 455, 458, 463, 490, 491, 495, 520, 531, 554, 569, 583, 603, 606, 626]}, "(0, ζ, 0)": {"ζ = 0": [0, 0, 0, 85, 114, 115, 118, 149, 154, 158, 167, 167, 169, 196, 207, 273, 274, 283, 293, 306, 321, 334, 341, 361, 371, 384, 391, 427, 436, 457, 477, 487, 492, 494, 503, 536, 547, 547, 593, 604, 624, 631], "ζ = 1/2*": [-72, 97, 101, 102, 117, 133, 139, 147, 163, 169, 174, 177, 196, 214, 221, 240, 254, 254, 302, 303, 324, 329, 357, 366, 397, 408, 431, 435, 450, 468, 470, 476, 479, 485, 513, 519, 552, 563, 601, 610, 615, 622], "ζ = 1": [-89, 88, 91, 108, 117, 142, 144, 152, 161, 169, 186, 188, 193, 193, 210, 231, 245, 265, 278, 280, 292, 368, 371, 376, 395, 410, 412, 443, 455, 458, 463, 490, 491, 495, 520, 531, 554, 569, 583, 603, 606, 626]}, "(0, 0, ζ)": {"ζ = 0": [0, 0, 0, 85, 114, 115, 118, 149, 156, 158, 167, 167, 169, 196, 207, 273, 274, 288, 293, 306, 321, 339, 341, 361, 384, 390, 391, 427, 436, 446, 459, 477, 488, 492, 494, 503, 536, 566, 593, 600, 631, 645], "ζ = 1/2*": [-52, 54, 62, 108, 114, 120, 143, 145, 147, 159, 167, 168, 180, 202, 207, 259, 271, 274, 277, 297, 319, 349, 355, 366, 393, 397, 399, 437, 449, 454, 474, 475, 490, 496, 499, 511, 549, 559, 589, 595, 630, 637], "ζ = 1": [-89, 88, 91, 108, 117, 142, 144, 152, 161, 169, 186, 188, 193, 193, 210, 231, 245, 265, 278, 280, 292, 368, 371, 376, 395, 410, 412, 443, 455, 458, 463, 490, 491, 495, 520, 531, 554, 569, 583, 603, 606, 626]}}, "density_of_states": {"bin_width_cm-1": 40, "percent_of_modes": [1, 2, 7, 11, 9, 6, 7, 6, 4, 7, 5, 8, 10, 5, 4, 6, 0], "percent_imaginary": 0.6}, "mean_frequency_cm-1": null, "zero_point_energy_meV_per_atom": null, "vibrational_entropy_J_per_K_mol_atoms": null, "isochoric_heat_capacity_J_per_K_mol_atoms": null}, "ground_state": {"method": "r²SCAN+U", "program": "our DFT code", "energy_above_hull_meV_per_atom": 1, "magnetic_order": "antiferromagnetic"}, "notes_on_the_results": {"notes": ["There are imaginary modes at 2 of the 5 wavevectors that were calculated. The lowest calculated mode is 89i cm⁻¹ at the zone-boundary point q = (0, 0, 1). It has 90% of its kinetic energy on O and 10% on Sn, and moves the atoms mostly along a. O moves furthest. So the crystal would distort at 0 K, unless zero-point motion prevents it. Heat can make such a structure stable, which harmonic phonons can't show.", "The sums over the modes don't count as values, since they need every mode to be real. With every imaginary mode, which is 0.6% of all, taken as a real one of the same size, the sums over the zone give a mean frequency of 334 cm⁻¹, a zero-point energy of 62.1 meV per atom, and at 298 K an entropy of 20.2 and a heat capacity of 19.7 J/(K·mol of atoms).", "The forces are those of its calculated antiferromagnetic order at 0 K.", "The remaining notes are on the crystal's structure and ground state.", "The lowest calculated mixture of competing phases rests on the fitted energy of Fe, with which that metal's compounds are usually off by 0.1 eV for each of its atoms, and seldom by over 0.3. Alloys and other metal-rich compounds of Fe are left out in r²SCAN+U, and one of them might lower the mixture."]}, "run_times": {"this_property": ["Our DFT code, r²SCAN+U single point, 65 runs (spin-polarised): from 18 s (28 atoms, 192 k-points) to 16 min (56 atoms, 96 k-points) on 16 vCPUs, summing to 3.7 h.", "Our DFT code, PBEsol+U single point, 2 runs (28 atoms, 36 k-points, spin-polarised): 21 to 23 s each on 4 vCPUs (AMD EPYC).", "Our DFT code, PBEsol+U single point, 2 runs (28 atoms, spin-polarised): 18 s (120 k-points) and 24 s (192 k-points) on 16 vCPUs.", "Our DFT code, PBEsol+U search for the lowest filling of the orbitals (28 atoms, 8 k-points, spin-polarised, light settings): 55 s on 4 vCPUs (AMD EPYC).", "Our DFT code, PBEsol+U relaxation (28 atoms, 72 k-points, spin-polarised, 5 steps): 24 s on 16 vCPUs (AMD EPYC).", "Our DFT code, PBEsol+U single point with band energies, 2 runs (28 atoms, 120 k-points, spin-polarised): 11 s (bands at 15 k-points) and 45 s (bands at 103 k-points) on 16 vCPUs (AMD EPYC).", "Our DFT code, PBEsol+U DFPT permittivity and Born charges with their ground state (28 atoms, 120 k-points, further k-points of its own for the field's response, spin-polarised): 11 min on 16 vCPUs (AMD EPYC).", "phonopy, phonon spectrum and thermal properties from given force constants (14 atoms): 6 s on 4 vCPUs (AMD EPYC).", "phonopy, phonon density of states from given force constants (14 atoms): 4 s on 4 vCPUs (AMD EPYC).", "phonopy, phonon dispersion from given force constants (14 atoms): 3 s on 4 vCPUs (AMD EPYC).", "Together these used 63 vCPU-hours."]}}